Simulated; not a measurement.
{"formula": "K2PtI2Br4", "space_group": "I4/mmm", "property": "electric field gradients and quadrupole couplings", "method": {"name": "r²SCAN+rVV10", "program": "dft", "known_error": "In our tests on 74 crystals, 83 quadrupole couplings of various elements lay typically 10% from the measured ones, and within 25% four times in five, though small ones can be far off."}, "notes": ["The gradients are for atoms at rest. Vzz is the tensor's principal value of largest size. A coupling is the size of eQVzz/h, for the isotope's tabulated quadrupole moment Q (Stone, IAEA, INDC(NDS)-0833, 2021).", "Spin–orbit coupling is left out, which can move the gradients at and beside Pt and I. In our tests it moved some heavy elements' by next to nothing, and Bi's in Bi₂Se₃ by over half.", "The remaining notes are on the crystal's structure and ground state.", "With spin–orbit coupling a gap in r²SCAN+rVV10 is usually too narrow, so it needn't be nearer the real one than the gap without."], "caution": "The crystal's structure or ground state is in some doubt; see the notes after the results.", "structure": {"cell": {"a": 7.4, "c": 10.718}, "sites": [["K", "4d", 0, 0.5, 0.25], ["Pt", "2a", 0, 0, 0], ["I", "4e", 0, 0, 0.249], ["Br", "8h", 0.2373, 0.2373, 0]], "relaxed_in": "r²SCAN+rVV10", "starting_structure": "a calculated one from the Alexandria database"}, "values": {"sites": {"K": {"Vzz_1e21_V_per_m2": 0.3, "asymmetry": 0.0, "isotope": "39K", "quadrupole_coupling_size_MHz": 0.433, "highest_NQR_line_MHz": 0.217}, "Pt": {"Vzz_1e21_V_per_m2": null}, "I": {"Vzz_1e21_V_per_m2": 79.3, "asymmetry": 0.0, "isotope": "127I", "quadrupole_coupling_size_MHz": 1320, "highest_NQR_line_MHz": 396}, "Br": {"Vzz_1e21_V_per_m2": 55.4, "asymmetry": 0.01, "Vzz_axis": "at right angles to c (towards a neighbouring Pt)", "isotope": "79Br", "quadrupole_coupling_size_MHz": 414, "highest_NQR_line_MHz": 207}}}, "ground_state": {"method": "r²SCAN+rVV10", "program": "dft", "energy_above_hull_meV_per_atom": 21, "magnetic_order": "none"}, "notes_on_the_results": {"notes": ["In 10²¹ V/m², Vzz comes out as −1.59 (asymmetry 0.00) at Pt. That isn't given as a value, since it's what is left of large parts that cancel, on which our codes have disagreed.", "Among the atoms of Br, Vzz lies along 2 different directions.", "By Löwdin's projections, Br's p orbital along the axis of Vzz holds 1.49 electrons, and the two across it 1.96 each on average. These counts move charge from anions to cations, so they compare only between sites with like neighbours, and to about 0.03 electron. In our tests such counts followed large changes of a gradient, but not always those of about 10%.", "The remaining notes are on the crystal's structure and ground state.", "In our tests on compounds of Rh, Ir, Pd, Pt or Au with oxygen or a halogen, so narrow a gap in r²SCAN+rVV10 was typically 45 to 65% narrower than HSE06's, which may itself be too wide."]}, "run_times": {"this_property": ["r²SCAN+rVV10 single point with electric field gradients (9 atoms, 5×5×5 k-mesh): 17 s on 4 vCPUs (Intel Xeon).", "r²SCAN+rVV10 single point (9 atoms, 5×5×5 k-mesh): 24 s on 4 vCPUs (Intel Xeon).", "Together these used 2.7 vCPU-minutes."]}}